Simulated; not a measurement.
{"material": "amorphous SiO₂/largely crystalline HfO₂ with an oxide layer of 50% Li and 50% Sc", "family": "dipole layers between amorphous silica and largely crystalline hafnia", "design": {"dopant": "Sc", "codopant": "Li", "share": 50}, "added_cations_1e14_per_cm2": {"Li": 3.63, "Sc": 3.63}, "method": "Learned potentials made this structure. NEP89 quenched the two films, and PET-MAD relaxed them, and then, with every mass set to 25 u, melted the middle of the stack at 5000 K, held it at 3200 K for 4.5 ps, cooled it to 1400 K in 9 ps and then to 100 K, and relaxed it. r²SCAN at 500 eV (PAW, Γ point, dipole correction) then relaxed it for up to 12 steps, towards 0.12 eV/Å. Atoms tagged 0 stayed where the potentials put them, and those tagged 2 moved as one body. The undoped stacks' and crystalline oxides' values were calculated beforehand in the DFT code, with the same PAW files. A threshold shift is the vacuum step of a blank, which is the same stack with a layer of HfO₂, less this stack's.", "check_against_measurements": "This method missed its check: for six elements, differences between mean shifts were 0.32 V off, where 0.25 was allowed and predicting no change gives 0.44. That supports a large change's direction, and not its size. The other quantities are unchecked. No measured shift was compared for Li. Measured with Sc alone, in other stacks: −0.05 V for a whole film of its oxide, with fixed charge taken out (Adachi et al., ECS Transactions 11(4), 157, 2007).", "limits": "There is no silicon channel, gate metal or fixed charge, and the layer was put at the interface by hand. The potentials have no explicit long-range electrostatics. PET-MAD's energies favour large dipoles more than r²SCAN's do, so it probably exaggerates differences between layers. The slab's free faces can set its gap. The melt's height is fixed by an assumed volume for each oxide, which the added thickness mostly repeats.", "note": "This is one small glass. Its step scatters from glass to glass by 0.6 to 1.2 V, depending on the layer, so only the mean of many is a prediction. A state's shares are as the DFT code divides it among the atoms, and another division would give other shares.", "zero_of_the_shifts": "The blank only adds HfO₂ to HfO₂, which should shift nothing, yet its vacuum step lies 0.26 ± 0.05 V from that of the stack with no layer, for an unknown cause. So the zero of these shifts is unsure by about that much, and those from the blank were mostly more negative than the measured ones.", "threshold_shift_of_all_cells_V": {"mean": -0.654, "standard_error": 0.082, "cells": 128, "mean_from_the_stack_with_no_layer": -0.389}, "r2SCAN": {"vacuum_step_hafnia_less_silica_eV": -0.798, "slab_gap_eV": 4.043, "highest_filled_state_shares": {"O": 0.95, "Si": 0.0, "Hf": 0.05, "Sc": 0.0, "Li": 0.0}, "lowest_empty_state_shares": {"O": 0.25, "Si": 0.01, "Hf": 0.03, "Sc": 0.69, "Li": 0.02}, "threshold_shift_V": -0.597, "largest_force_left_eV_per_angstrom": 0.463, "dopants": {"Li": {"effective_coordination_number": 3.03, "oxygen_bond_angstrom": 1.909, "share_of_its_oxygens_on_Si": 0.55, "share_of_its_oxygens_on_Hf": 0.55}, "Sc": {"effective_coordination_number": 4.53, "oxygen_bond_angstrom": 2.066, "share_of_its_oxygens_on_Si": 0.38, "share_of_its_oxygens_on_Hf": 0.62}}, "Si_O_Si_bridges": 42, "oxygens_on_one_Si": 12, "O_O_bonds": 0}, "structure_from_the_learned_potentials": {"cell_angstrom": [10.5, 10.5, 28.0], "elements": "O O Si O Si O O O O O Si Si O O O O O O O Si O O Si O O O O O Si O O O O Si O Si O Si O O Si O O O Si O O O Si O Si Si Si Si Si O O O O O O O O O Si Si Si Si O Si O Si O O O Hf O O O O O O O Hf Hf O O O O O Hf Hf O O O O O O Hf Hf O O Hf O Hf O O Hf Hf O Hf Hf O O Hf O Hf O O Hf O O O O O O Hf O Hf O O Hf O O O Hf O Hf Hf O O Hf Hf O Sc Li Sc O O O O O Li O Sc O O Sc Li Li", "tags": "1110110010000111110001001100101010111010100110110100000000110000011111112122121211122221112122111121111112211221122212222121222211221112112221121111111111111111", "positions_angstrom": [[1.135, 3.224, 11.494], [10.166, 4.724, 9.41], [2.555, 0.134, 9.312], [2.556, 7.418, 8.624], [0.849, 1.769, 10.824], [10.293, 7.122, 14.95], [2.048, 0.667, 7.797], [3.734, 3.728, 5.863], [1.422, 9.565, 9.759], [0.396, 8.59, 7.579], [4.088, 7.032, 8.274], [5.14, 9.681, 6.744], [4.251, 5.845, 7.186], [1.457, 8.934, 13.023], [0.355, 0.683, 11.905], [7.614, 4.069, 12.3], [0.096, 7.356, 9.771], [0.655, 5.74, 11.651], [7.866, 5.01, 7.474], [4.957, 4.532, 6.548], [5.914, 10.472, 7.946], [8.315, 10.482, 9.086], [1.022, 4.642, 8.437], [4.654, 8.32, 7.484], [8.077, 1.986, 10.798], [6.426, 9.06, 10.166], [7.579, 8.41, 7.775], [7.849, 2.363, 8.214], [0.834, 10.376, 13.256], [9.134, 9.117, 5.702], [9.954, 10.165, 14.173], [1.551, 3.405, 7.525], [6.957, 4.402, 9.796], [1.189, 8.236, 8.927], [4.01, 2.164, 15.545], [10.034, 6.008, 10.437], [4.73, 8.769, 12.121], [7.139, 3.821, 8.294], [3.235, 4.924, 11.96], [9.204, 5.132, 5.331], [1.85, 4.654, 11.214], [6.347, 9.361, 5.669], [3.873, 10.435, 6.071], [2.155, 4.847, 9.598], [4.874, 8.715, 10.534], [7.524, 7.031, 5.588], [5.854, 5.808, 11.826], [2.334, 1.42, 10.247], [2.306, 0.413, 6.213], [9.002, 2.262, 13.38], [7.704, 5.474, 5.926], [7.001, 9.549, 8.769], [0.225, 5.644, 5.719], [2.143, 3.384, 5.983], [7.676, 8.526, 6.149], [5.615, 3.677, 7.765], [6.231, 4.824, 5.519], [2.024, 1.841, 5.48], [4.711, 7.212, 9.775], [10.274, 1.781, 9.573], [0.423, 7.21, 5.263], [0.58, 5.734, 7.313], [1.295, 9.807, 5.548], [1.266, 4.502, 5.154], [0.193, 8.676, 5.988], [4.568, 5.397, 12.805], [7.198, 5.157, 11.19], [8.664, 1.519, 9.388], [8.514, 6.142, 11.0], [3.255, 9.066, 16.429], [3.93, 9.856, 9.724], [7.798, 2.475, 12.292], [9.201, 6.85, 21.011], [5.936, 2.541, 17.606], [7.451, 9.603, 22.784], [5.704, 8.314, 22.405], [4.196, 0.31, 19.234], [2.206, 4.33, 20.821], [2.61, 10.453, 16.891], [3.955, 1.92, 22.843], [4.184, 6.694, 13.664], [4.152, 8.383, 17.724], [7.432, 5.069, 19.002], [9.207, 3.072, 22.409], [0.453, 0.486, 21.31], [5.709, 4.322, 20.824], [0.457, 1.92, 22.838], [4.065, 9.299, 15.025], [0.174, 0.098, 19.113], [9.802, 4.892, 16.786], [9.202, 8.315, 22.403], [9.066, 9.196, 18.752], [3.948, 9.604, 22.779], [7.452, 7.163, 22.831], [9.021, 10.364, 17.007], [0.498, 5.579, 19.08], [4.1, 5.671, 18.974], [5.25, 4.759, 16.764], [7.453, 5.731, 21.305], [5.671, 9.332, 18.757], [7.437, 0.204, 19.193], [3.852, 3.045, 18.934], [5.572, 4.188, 18.73], [7.177, 1.658, 15.434], [0.575, 6.457, 16.628], [3.95, 7.165, 22.831], [3.953, 4.36, 22.777], [2.119, 4.105, 18.699], [5.871, 3.341, 15.311], [0.449, 9.606, 22.775], [3.951, 5.733, 21.305], [1.88, 2.536, 15.175], [8.798, 2.488, 17.937], [7.457, 1.918, 22.846], [3.954, 0.486, 21.317], [0.455, 4.361, 22.772], [4.048, 6.419, 16.976], [5.707, 9.573, 20.826], [2.204, 6.853, 21.007], [5.707, 3.068, 22.412], [2.206, 1.6, 21.023], [4.983, 4.154, 13.757], [5.703, 6.847, 21.015], [5.647, 0.034, 17.147], [2.2, 9.576, 20.821], [9.205, 4.325, 20.821], [2.206, 3.072, 22.407], [5.706, 1.597, 21.03], [3.978, 1.428, 17.596], [10.499, 2.008, 15.783], [9.204, 1.601, 21.025], [7.455, 0.484, 21.318], [0.432, 3.028, 19.064], [7.569, 4.339, 15.25], [0.924, 4.075, 14.516], [2.202, 8.317, 22.4], [2.299, 5.223, 16.99], [7.379, 1.126, 17.339], [0.452, 5.735, 21.299], [7.458, 4.359, 22.779], [9.197, 9.576, 20.824], [0.147, 1.515, 17.754], [9.327, 4.344, 18.675], [0.454, 7.165, 22.827], [5.537, 8.164, 14.247], [6.986, 5.862, 16.195], [9.292, 8.77, 15.459], [1.91, 0.931, 13.97], [10.014, 7.939, 17.461], [7.481, 9.055, 14.583], [2.376, 7.674, 16.263], [6.658, 1.482, 12.866], [0.658, 7.233, 13.226], [2.043, 2.422, 17.298], [9.481, 3.607, 14.935], [7.325, 8.211, 18.603], [5.611, 7.121, 15.913], [7.953, 0.501, 14.024], [3.817, 0.548, 14.281], [3.155, 8.293, 13.025]]}, "structure_after_r2SCAN": {"cell_angstrom": [10.5, 10.5, 28.0], "elements": "O O Si O Si O O O O O Si Si O O O O O O O Si O O Si O O O O O Si O O O O Si O Si O Si O O Si O O O Si O O O Si O Si Si Si Si Si O O O O O O O O O Si Si Si Si O Si O Si O O O Hf O O O O O O O Hf Hf O O O O O Hf Hf O O O O O O Hf Hf O O Hf O Hf O O Hf Hf O Hf Hf O O Hf O Hf O O Hf O O O O O O Hf O Hf O O Hf O O O Hf O Hf Hf O O Hf Hf O Sc Li Sc O O O O O Li O Sc O O Sc Li Li", "tags": "1110110010000111110001001100101010111010100110110100000000110000011111112122121211122221112122111121111112211221122212222121222211221112112221121111111111111111", "positions_angstrom": [[1.06, 3.163, 11.514], [10.159, 4.715, 9.394], [2.554, 0.133, 9.308], [2.556, 7.418, 8.624], [0.801, 1.714, 10.827], [10.298, 6.727, 14.558], [2.048, 0.667, 7.797], [3.734, 3.728, 5.863], [1.423, 9.565, 9.751], [0.396, 8.59, 7.579], [4.088, 7.032, 8.274], [5.14, 9.681, 6.744], [4.251, 5.845, 7.186], [1.517, 8.809, 12.914], [0.356, 0.544, 11.83], [7.891, 4.029, 12.223], [0.112, 7.349, 9.779], [0.686, 5.684, 11.609], [7.866, 5.01, 7.474], [4.957, 4.532, 6.548], [5.914, 10.472, 7.946], [8.328, 10.455, 9.063], [1.022, 4.642, 8.437], [4.654, 8.32, 7.484], [7.812, 1.794, 10.81], [6.417, 9.072, 10.168], [7.579, 8.41, 7.775], [7.849, 2.363, 8.214], [0.836, 10.22, 13.168], [9.134, 9.117, 5.702], [9.924, 9.897, 14.002], [1.551, 3.405, 7.525], [6.993, 4.369, 9.805], [1.189, 8.236, 8.927], [4.064, 1.673, 15.378], [10.046, 5.995, 10.423], [4.731, 8.701, 12.113], [7.139, 3.821, 8.294], [3.26, 4.682, 11.861], [9.204, 5.132, 5.331], [1.831, 4.55, 11.184], [6.347, 9.361, 5.669], [3.873, 10.435, 6.071], [2.153, 4.799, 9.586], [4.863, 8.703, 10.53], [7.524, 7.031, 5.588], [5.908, 5.624, 11.889], [2.286, 1.43, 10.216], [2.306, 0.413, 6.213], [8.996, 1.939, 13.216], [7.704, 5.474, 5.926], [7.001, 9.549, 8.769], [0.225, 5.644, 5.719], [2.143, 3.384, 5.983], [7.676, 8.526, 6.149], [5.615, 3.677, 7.765], [6.231, 4.824, 5.519], [2.024, 1.841, 5.48], [4.726, 7.2, 9.769], [10.158, 1.812, 9.653], [0.423, 7.21, 5.263], [0.58, 5.734, 7.313], [1.295, 9.807, 5.548], [1.266, 4.502, 5.154], [0.193, 8.676, 5.988], [4.54, 5.169, 12.756], [7.282, 5.107, 11.195], [8.575, 1.496, 9.419], [8.526, 6.167, 10.976], [3.215, 8.461, 16.315], [3.929, 9.86, 9.734], [7.77, 2.437, 12.283], [9.258, 6.121, 20.794], [6.012, 1.904, 17.438], [7.509, 8.874, 22.568], [5.762, 7.585, 22.188], [4.267, -0.361, 19.016], [2.263, 3.602, 20.604], [2.554, 9.834, 16.808], [4.013, 1.191, 22.626], [4.079, 6.485, 13.52], [4.164, 7.747, 17.533], [7.491, 4.406, 18.844], [9.265, 2.343, 22.192], [0.51, -0.242, 21.094], [5.767, 3.593, 20.607], [0.514, 1.192, 22.621], [4.016, 8.837, 14.937], [0.22, -0.557, 18.908], [9.713, 4.439, 16.616], [9.26, 7.586, 22.186], [9.172, 8.512, 18.478], [4.006, 8.876, 22.562], [7.51, 6.434, 22.614], [9.141, 9.784, 16.801], [0.583, 4.866, 18.917], [4.089, 5.018, 18.752], [5.312, 4.185, 16.573], [7.51, 5.002, 21.088], [5.751, 8.68, 18.521], [7.499, -0.476, 18.966], [3.929, 2.404, 18.738], [5.631, 3.567, 18.494], [7.276, 0.988, 15.241], [0.611, 5.806, 16.098], [4.008, 6.436, 22.614], [4.011, 3.631, 22.56], [2.179, 3.473, 18.506], [5.898, 2.692, 14.91], [0.506, 8.877, 22.558], [4.009, 5.005, 21.088], [1.956, 2.38, 15.144], [8.87, 1.875, 17.699], [7.515, 1.189, 22.629], [4.011, -0.242, 21.1], [0.512, 3.632, 22.555], [4.071, 5.777, 16.754], [5.764, 8.844, 20.609], [2.261, 6.124, 20.79], [5.765, 2.34, 22.194], [2.264, 0.872, 20.806], [4.878, 3.933, 13.728], [5.76, 6.118, 20.798], [5.716, -0.596, 16.931], [2.258, 8.848, 20.604], [9.263, 3.597, 20.604], [2.264, 2.343, 22.19], [5.764, 0.868, 20.813], [4.059, 0.806, 17.428], [10.618, 1.714, 15.645], [9.261, 0.872, 20.808], [7.512, -0.245, 21.101], [0.495, 2.355, 18.836], [7.543, 3.749, 15.079], [0.859, 3.947, 14.514], [2.26, 7.588, 22.183], [2.371, 4.483, 16.663], [7.45, 0.516, 17.161], [0.51, 5.007, 21.082], [7.515, 3.63, 22.562], [9.255, 8.847, 20.608], [0.257, 0.851, 17.532], [9.386, 3.704, 18.473], [0.511, 6.436, 22.61], [5.563, 7.796, 14.176], [6.937, 5.255, 16.012], [9.326, 8.328, 15.208], [1.886, 0.78, 13.901], [10.07, 7.312, 17.104], [7.515, 8.68, 14.292], [2.382, 7.052, 16.05], [6.489, 1.753, 13.01], [0.745, 7.113, 12.998], [2.141, 1.799, 17.138], [9.455, 3.192, 14.872], [7.406, 7.572, 18.293], [5.63, 6.582, 15.697], [7.957, 0.094, 13.683], [3.64, 0.097, 14.256], [3.194, 8.125, 13.023]]}, "run_times": ["melt and quench of 2 cells with the learned potential PET-MAD, 64 runs (160 atoms): 2,253 to 5,041 s each on 4 vCPUs (AMD EPYC, Intel Xeon).", "r²SCAN relaxation, 128 runs (160 atoms): 98 to 742 s each on 16 vCPUs (AMD EPYC, Intel Xeon).", "HSE06 single point, 4 runs (160 atoms): 437 to 565 s each on 16 vCPUs (AMD EPYC)."]}